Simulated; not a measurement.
{"material": "A free film of wurtzite (P6₃mc) GaN with (0001) faces, 7 layers of cations thick, in a 2×2 cell, at its crystal's own lattice, with 3 × (OH⁻ added on the polarisation's positive face and H⁺ added on its negative one) in the cell, doped with 1 × (1 Y for Ga) in the cell", "series": ["A free film of wurtzite (P6₃mc) GaN with (0001) faces, 7 layers of cations thick, in a 2×2 cell, at its crystal's own lattice, with 3 × (OH⁻ added on the polarisation's positive face and H⁺ added on its negative one) in the cell, doped with 1 × (a dopant's neutral group) in the cell. What changes is the dopant.", "A free film of a compound in the phase wurtzite (P6₃mc) with (0001) faces, 7 layers of cations thick, in a 2×2 cell, at its crystal's own lattice, with 3 × (OH⁻ added on the polarisation's positive face and H⁺ added on its negative one) in the cell, doped with 1 × (1 Y for the host's cation) in the cell. What changes is the compound."], "method": "Plane-wave PAW DFT in VASP 6.6.1, with static nuclei and a 600 eV cutoff, on a neutral periodic film of Ga27YN28H6O3 with 14 Å of vacuum and a dipole correction. It was cut from the crystal's r²SCAN+rVV10 structure (indexed on a cell of 3.185, 3.185 and 5.188 Å at 90.0°, 90.0° and 120.0°), with a face of 6.369 × 6.369 Å at 60.0°. Energies are on a 3×3 k-mesh. Levels are on a 3×3 one with Γ, which can miss a band's edge, and so are HSE06's energies, as differences from r²SCAN+rVV10's. One-shot HSE06 is HSE06's energy and levels on r²SCAN+rVV10's orbitals, without self-consistency. There is no vibrational energy, substrate or electrode. The cell has 28 cation sites, 4 in each layer, so the dopants aren't dilute. At each depth the learned potential PET-MAD, with an electrostatic term of ours, searched their sites and surroundings, from the undoped film's r²SCAN+rVV10 structure. The dopants stay in the named layers of cations, or for an anion beside them, and anything that only balances their charge may lie about a layer further. The middle is only 3 layers under a face's, so it isn't the bulk. The faces' water and hydroxyls start as in the undoped film. Their protons may move, and their O may be replaced or taken, but they weren't otherwise searched again. A vacancy is the undoped film's site that ends empty, so one at an adsorbed water's or hydroxyl's place means that this has filled the vacancy in the lattice. r²SCAN+rVV10 relaxed the lowest few, with every atom free and steps from PET-MAD, and the other functionals' values are single points on the lowest that keeps the phase, or failing that the lowest. For the solution energy the undoped film takes up 1 cation of rock-salt YN and gives off 1 cation of wurtzite GaN. By our own mark, a doped film keeps its phase if the bonds of the half of its cations that lie furthest from the dopants are, as vectors, within 0.16 Å of the undoped film's on average.", "known_errors": ["r²SCAN+rVV10's segregation energies, against 4 estimated from annealed surfaces (Y in ZrO2 and Al2O3, Ca in MgO and Mg in Al2O3): 143% off on average (our mark is 50%), and 3 are too large in size; 4 of 4 have the right sign. This missed our marks. Their trends across dopants, and the solution energies, are unchecked.", "The crystals' ionisation energies in HSE06, one-shot or self-consistent, against 9 from photoemission on oxides and GaN: 7% off on average (our mark is 10%), and 3 are too large in size; the changes between them are 71% off (mark 50%), and 24 of 27 go the right way. This missed our marks.", "A search with twice the effort, from another seed, found a lower form, by over 0.05 eV a cell, in 3 of 35 of the dopants' depths that keep their phase. The largest gain was 1.05 eV a cell, or 70% of their mean solution energy.", "With hydrogen on the faces, the levels depend on which of several nearly tied arrangements is lowest. In 33 of our first 94 watered films with several forms, those within 0.1 eV of each other differed by over 0.5 eV in the vacuum's step, and by up to 1.9 eV, or 30% of an ionisation energy.", "In PBEsol, Quantum ESPRESSO's energies for each area differ from VASP's by 1.1% on average, in 82 of our bare films.", "On average over the 22 of our bare GaN films that had both, one-shot HSE06 differs from self-consistent HSE06 by 0.2% in the energy for each area, +0.15 eV (+2.4%) in the ionisation energy and -0.00 eV (-0.1%) in the gap.", "A dopant's own empty level may be further off. One-shot gaps are wider than self-consistent ones by 10% in TiO2, 32% in CeO2, and within 5% of them in our other compounds that had both.", "A doped film often has several nearly tied forms, and which is lowest can change the vacuum's step by 1 eV, or as much as its whole size."], "thickness_at_the_crystal's_density_nm": 1.82, "the_polarisation's_positive_face": "top", "segregation_energy_eV_per_Y": {"about": "The film's energy with the dopants there, over that with them in its middle.", "in the top layer": {"r²SCAN+rVV10": -3.623, "r²SCAN": -3.609, "PBEsol": -3.336, "LDA": -3.353, "one-shot HSE06": -3.664, "methods_agree_on_the_sign": "yes"}, "in the bottom layer": {"r²SCAN+rVV10": -0.045, "r²SCAN": -0.036, "PBEsol": -0.037, "LDA": -0.046, "one-shot HSE06": -0.032, "methods_agree_on_the_sign": "yes"}}, "about_the_edges": "Against the vacuum beside each face. The film's own edges are its last filled and first empty levels, wherever in the film they lie.", "the_undoped_film's_own_edges_eV": {"r²SCAN+rVV10": {"top": {"ionisation_energy": 5.13, "electron_affinity": 2.92}, "bottom": {"ionisation_energy": 4.17, "electron_affinity": 1.96}, "gap": 2.2}, "one-shot HSE06": {"top": {"ionisation_energy": 5.69, "electron_affinity": 2.62}, "bottom": {"ionisation_energy": 4.73, "electron_affinity": 1.66}, "gap": 3.07}}, "about_the_sites": "Coordinations are Hoppe's effective ones, with their weighted bond lengths, and charges are Bader's.", "with_the_dopants": {"in the top layer": {"search": "PET-MAD relaxed 404 starts, of which 0 left the phase, and r²SCAN+rVV10 relaxed 2. Of PET-MAD's starts, 2 came from the forms that like dopants or hosts take. The others ended +0.27 eV from this one.", "r²SCAN+rVV10_change_in_the_bonds_far_from_them_A": 0.0, "that_change_in_each_layer_from_the_top_A": [0.61, 0.12, 0.04, 0.01, 0.0, 0.0, 0.0], "solution_energy_eV_per_Y": {"r²SCAN+rVV10": -1.553, "r²SCAN": -1.565, "PBEsol": -1.414, "LDA": -1.49, "one-shot HSE06": -1.659, "methods_agree_on_the_sign": "yes"}, "change_from_the_undoped_film_in_the_top's_vacuum_over_the_bottom's_eV": {"r²SCAN+rVV10": -0.01, "r²SCAN": -0.01, "PBEsol": 0.01, "LDA": 0.02}, "the_film's_own_edges_eV": {"r²SCAN+rVV10": {"top": {"ionisation_energy": 5.15, "electron_affinity": 2.81}, "bottom": {"ionisation_energy": 4.2, "electron_affinity": 1.87}, "gap": 2.33}, "one-shot HSE06": {"top": {"ionisation_energy": 5.71, "electron_affinity": 2.53}, "bottom": {"ionisation_energy": 4.76, "electron_affinity": 1.58}, "gap": 3.18}}, "r²SCAN+rVV10_sites": [{"what": "Y", "depth_under_the_top_layer_A": -0.35, "coordination": 5.7, "bond_A": 2.328, "bader_charge_e": 2.19}]}, "in the middle": {"search": "PET-MAD relaxed 175 starts, of which 0 left the phase, and r²SCAN+rVV10 relaxed 1. Of PET-MAD's starts, 1 came from the forms that like dopants or hosts take.", "r²SCAN+rVV10_change_in_the_bonds_far_from_them_A": 0.02, "that_change_in_each_layer_from_the_top_A": [0.02, 0.04, 0.09, 0.13, 0.05, 0.01, 0.01], "solution_energy_eV_per_Y": {"r²SCAN+rVV10": 2.07, "r²SCAN": 2.044, "PBEsol": 1.922, "LDA": 1.862, "one-shot HSE06": 2.006, "methods_agree_on_the_sign": "yes"}, "change_from_the_undoped_film_in_the_top's_vacuum_over_the_bottom's_eV": {"r²SCAN+rVV10": -0.11, "r²SCAN": -0.11, "PBEsol": -0.08, "LDA": -0.08}, "the_film's_own_edges_eV": {"r²SCAN+rVV10": {"top": {"ionisation_energy": 5.15, "electron_affinity": 2.93}, "bottom": {"ionisation_energy": 4.3, "electron_affinity": 2.08}, "gap": 2.22}, "one-shot HSE06": {"top": {"ionisation_energy": 5.72, "electron_affinity": 2.64}, "bottom": {"ionisation_energy": 4.87, "electron_affinity": 1.79}, "gap": 3.08}}, "r²SCAN+rVV10_sites": [{"what": "Y", "depth_under_the_top_layer_A": 8.0, "coordination": 4.0, "bond_A": 2.156, "bader_charge_e": 1.96}]}, "in the bottom layer": {"search": "PET-MAD relaxed 351 starts, of which 0 left the phase, and r²SCAN+rVV10 relaxed 2. Of PET-MAD's starts, 3 came from the forms that like dopants or hosts take. The others ended +0.08 eV from this one.", "r²SCAN+rVV10_change_in_the_bonds_far_from_them_A": 0.0, "that_change_in_each_layer_from_the_top_A": [0.0, 0.0, 0.0, 0.01, 0.02, 0.05, 0.21], "solution_energy_eV_per_Y": {"r²SCAN+rVV10": 2.025, "r²SCAN": 2.008, "PBEsol": 1.885, "LDA": 1.817, "one-shot HSE06": 1.973, "methods_agree_on_the_sign": "yes"}, "change_from_the_undoped_film_in_the_top's_vacuum_over_the_bottom's_eV": {"r²SCAN+rVV10": -0.33, "r²SCAN": -0.33, "PBEsol": -0.33, "LDA": -0.34}, "the_film's_own_edges_eV": {"r²SCAN+rVV10": {"top": {"ionisation_energy": 5.12, "electron_affinity": 2.93}, "bottom": {"ionisation_energy": 4.5, "electron_affinity": 2.31}, "gap": 2.19}, "one-shot HSE06": {"top": {"ionisation_energy": 5.69, "electron_affinity": 2.63}, "bottom": {"ionisation_energy": 5.06, "electron_affinity": 2.0}, "gap": 3.06}}, "r²SCAN+rVV10_sites": [{"what": "Y", "depth_under_the_top_layer_A": 15.97, "coordination": 3.9, "bond_A": 2.146, "bader_charge_e": 1.99}]}}, "r²SCAN+rVV10_structure_with_the_dopants_in_the_top_layer": {"cell_A": [[6.369, 0.0, 0.0], [3.185, 5.516, 0.0], [0.0, 0.0, 33.5]], "fractional_positions": {"H": "0.2682 0.9949 0.7913; 0.6674 0.8666 0.7909; 0.9725 0.1615 0.7864; 0.8343 0.3235 0.2087; 0.3390 0.3235 0.2087; 0.8343 0.8283 0.2087", "N": "0.1281 0.0408 0.7722; 0.7239 0.8451 0.7619; 0.3287 0.3065 0.7034; 0.8279 0.3253 0.7033; 0.1672 0.1546 0.6257; 0.6743 0.6593 0.6252; 0.1773 0.6511 0.6244; 0.6640 0.1658 0.6241; 0.8380 0.8255 0.5477; 0.3382 0.8241 0.5476; 0.8370 0.3254 0.5474; 0.3353 0.3228 0.5471; 0.6699 0.1582 0.4701; 0.1702 0.6581 0.4701; 0.6702 0.6584 0.4700; 0.1697 0.1574 0.4699; 0.3363 0.3247 0.3927; 0.8362 0.8250 0.3927; 0.8359 0.3249 0.3927; 0.3364 0.8246 0.3924; 0.6693 0.1583 0.3152; 0.1687 0.1596 0.3151; 0.1687 0.6576 0.3151; 0.6707 0.6577 0.3150; 0.8360 0.3254 0.2392; 0.3353 0.3254 0.2392; 0.8360 0.8247 0.2392; 0.3358 0.8252 0.2373", "O": "0.5231 0.4580 0.7649; 0.3518 0.8153 0.7007; 0.8704 0.8611 0.6949", "Y": "0.1453 0.6694 0.7410", "Ga": "0.6482 0.6223 0.7341; 0.6468 0.1560 0.7270; 0.1600 0.1496 0.7196; 0.3348 0.3209 0.6458; 0.8316 0.3271 0.6455; 0.3413 0.8186 0.6429; 0.8413 0.8310 0.6415; 0.1690 0.1573 0.5673; 0.6719 0.6578 0.5668; 0.6676 0.1614 0.5665; 0.1735 0.6546 0.5664; 0.8369 0.8249 0.4895; 0.3370 0.8247 0.4894; 0.8368 0.3250 0.4893; 0.3359 0.3241 0.4891; 0.6696 0.1581 0.4120; 0.1698 0.6584 0.4119; 0.6692 0.6585 0.4119; 0.1696 0.1575 0.4118; 0.3342 0.3259 0.3347; 0.8370 0.8231 0.3346; 0.8369 0.3259 0.3346; 0.3361 0.8248 0.3341; 0.6691 0.1585 0.2579; 0.1761 0.1446 0.2566; 0.1761 0.6654 0.2566; 0.6553 0.6655 0.2566"}}, "run_times": ["a crystal's r²SCAN+rVV10 relaxation in VASP, with steps from PET-MAD, 2 runs (2 to 4 atoms): 271 to 391 s each on 8 vCPUs (AMD EPYC).", "a search of the faces with the learned potential PET-MAD, 4 runs (14 to 65 atoms): 59 to 517 s each on 16 vCPUs (AMD EPYC, Intel Xeon).", "a film's r²SCAN+rVV10 relaxation in VASP, with steps from PET-MAD, 10 runs (65 atoms): 794 to 1,469 s each on 32 vCPUs (AMD EPYC, Intel Xeon).", "a search of the dopants' sites with the learned potential PET-MAD, 10 runs (65 atoms): 79 to 288 s each on 32 vCPUs (AMD EPYC, Intel Xeon).", "a search of the dopants' sites with the learned potential PET-MAD, 3 runs (65 atoms): 15 to 63 s each on 8 vCPUs (Intel Xeon).", "a film's single points in VASP, in r²SCAN+rVV10, r²SCAN, PBEsol and the LDA, with Bader's charges by critic2, 4 runs (65 atoms): 1,255 to 2,041 s each on 32 vCPUs (AMD EPYC, Intel Xeon).", "a film's one-shot HSE06 single point in VASP, after one in r²SCAN+rVV10, 4 runs (65 atoms): 1,091 to 1,377 s each on 32 vCPUs (AMD EPYC, Intel Xeon).", "a crystal's single points in VASP, in r²SCAN+rVV10, r²SCAN, PBEsol and the LDA, with Bader's charges by critic2 (16 atoms): 402 s on 16 vCPUs (AMD EPYC).", "a crystal's one-shot HSE06 single point in VASP, after one in r²SCAN+rVV10 (16 atoms): 633 s on 16 vCPUs (AMD EPYC).", "a crystal's single points in VASP, in r²SCAN+rVV10, r²SCAN, PBEsol and the LDA, with Bader's charges by critic2, 2 runs (2 to 4 atoms): 160 to 286 s each on 8 vCPUs (AMD EPYC, Intel Xeon).", "a crystal's one-shot HSE06 single point in VASP, after one in r²SCAN+rVV10, 2 runs (2 to 4 atoms): 147 to 320 s each on 8 vCPUs (AMD EPYC, Intel Xeon)."]}